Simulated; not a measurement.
{"formula": "Cu2InAlTe4", "space_group": "I-42m", "property": "point defect", "of": {"defect": "Si on Al's site"}, "method": {"name": "HSE06 supercell at one k-point, with the atoms held where r²SCAN+rVV10 left them after a search in PBEsol, and corrected for its size", "program": "VASP 6.6.1, with our DFT code for the band gap and the permittivities, and pydefect 0.10.1 for the correction"}, "notes": ["Charges from +1 to −3 were calculated, in a supercell of 48 atoms whose images lie 11.4 Å apart. There, at one mean-value k-point, away from Γ, VASP relaxed 20 defect structures with PBEsol, and then, with r²SCAN+rVV10, the best at each charge that the defect held. A relaxation stops, often at its first step in the second functional, once it is predicted to gain under 4 meV more in the first or 8 meV in the second, and that gain is counted. One that runs out of steps may have up to 50 meV left. The size correction (after Kumagai and Oba) uses a static permittivity of 11.5 to 12.0 by axis.", "Only the nearest neighbours are listed, so longer bonds may be left out.", "A shallow level's depth isn't the hybrid's own, since the model takes its mass and permittivity from the study in r²SCAN.", "The remaining notes are on the crystal's structure and ground state.", "r²SCAN+rVV10 puts Cu's and Ag's filled d levels too high, so such a compound's gap is typically 0.6 to 1.1 eV too narrow, and can close.", "With spin–orbit coupling a gap in r²SCAN+rVV10 is usually too narrow, so it needn't be nearer the real one than the gap without."], "structure": {"cell": {"a": 6.1, "c": 12.197}, "sites": [["Cu", "4d", 0, 0.5, 0.25], ["In", "2a", 0, 0, 0], ["Al", "2b", 0, 0, 0.5], ["Te", "8i", 0.2372, 0.2372, 0.3638]], "relaxed_in": "r²SCAN+rVV10", "starting_structure": "a calculated one from the Alexandria database"}, "values": {"host_band_gap_eV": 1.19, "stable_charges": [1, 0], "transition_levels": [{"charges": "+1/0", "above_valence_band_eV": 1.17, "below_conduction_band_eV": 0.02, "kind": "shallow donor"}]}, "ground_state": {"method": "r²SCAN+rVV10", "program": "our DFT code", "energy_above_hull_meV_per_atom": 3, "magnetic_order": "none"}, "notes_on_the_results": {"notes": ["VASP then ran HSE06 on three of the defect's structures and on the perfect cell, with the atoms held. Those are the states that were stable in r²SCAN or might become so, and the hybrid hasn't tested any other charge. The valence-band top is the perfect cell's highest level, moved by r²SCAN's step from its k-point to the true top, and the gap of 1.2 eV is HSE06's by our DFT code. These values leave out spin–orbit coupling, which narrows the ground state's gap by 0.16 eV.", "As the Fermi level rises through the gap, the defect's charge goes from +1 to 0. (+1/0) is shallow: no deeper state of its electron was found, and a hydrogen-like model with a calculated band mass of 0.21 free-electron masses binds it by roughly 0.021 eV. No negative state was found to be stable in the gap (though the crossing (+1/−1) lies only 0.01 eV inside the conduction band).", "Counting from the valence-band top, the study from r²SCAN+rVV10's energies, in the same gap, has (+1/0) at 1.14 eV; (0/−1) at 1.17 eV.", "At a charge of +1, it has 4 Te at 2.58 Å, where Al had 4 Te at 2.64 Å."], "on_the_method": {"known_error": "Twenty donors' levels were 0.13 eV from measured ones on average, but the eight deeper than 0.1 eV were 0.3 off and the worst 1.2."}}, "run_times": {"this_property": ["Our DFT code, r²SCAN single point, 2 runs (8 atoms): 9 s (75 k-points) and 13 s (200 k-points) on 4 vCPUs (AMD EPYC).", "Our DFT code, r²SCAN single point with band energies, 3 runs (8 atoms): from 9 s (5×5×5 k-mesh, bands at 7 k-points) to 28 s (5×5×5 k-mesh, bands at 70 k-points) on 4 vCPUs, summing to 46 s.", "Our DFT code, HSE06 single point with band energies (8 atoms, 75 k-points, bands at 2 k-points): 67 s on 16 vCPUs (AMD EPYC).", "Our DFT code, r²SCAN DFPT Γ-point phonons, permittivity and Born charges with their ground state (8 atoms, 200 k-points, further k-points of its own for the field's response): 75 s on 16 vCPUs (AMD EPYC).", "pydefect, finite-size charge corrections, 23 runs: 1 to 3 s each on 4 vCPUs, summing to 57 s.", "Its runs, timed or not, include those on the perfect crystal, and the semilocal search for the defect's structures."]}}